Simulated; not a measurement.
{"formula": "Tl2Hg2NiCl8", "space_group": "C2/m", "property": "effective masses", "method": {"name": "r²SCAN+U+rVV10 without spin–orbit coupling or phonons, as the bare bands' conductivity masses, averaged over each edge's carriers at 300 K", "program": "The DFT code and BoltzTraP2 26.3.1"}, "notes": ["A carrier's mass is the harmonic mean over directions.", "The distance to the next band is the least at one k-point, among the states within 0.1 eV of the edge.", "The masses are averaged over magnetic domains.", "The moments are held in their order, which a real crystal may have lost at 300 K. Another order, even of nearly the same energy, can halve or double a heavy mass.", "Values are capped at 50 mₑ. A heavier mass is only rough, and the interpolation's noise can make it far too light.", "These masses can depend strongly on the U, and with the same U two codes differed by a quarter in one of our tests. Real carriers in such a crystal may hop as small polarons, which are left out.", "The remaining notes are on the crystal's structure and ground state.", "In our tests on five chlorides and bromides, the gap in r²SCAN with a U was up to 1.5 eV too narrow.", "r²SCAN+U+rVV10 can choose the wrong magnetic order, or give one to a crystal that really has none."], "caution": "Some of these results are doubtful; see the notes after them.", "structure": {"cell": {"a": 11.332, "b": 6.835, "c": 9.011, "beta": 106.37}, "sites": [["Tl", "4i", 0.4022, 0, 0.1668], ["Hg", "4i", 0.1407, 0, 0.3923], ["Ni", "2a", 0, 0, 0], ["Cl", "4i", 0.0733, 0, 0.7264], ["Cl", "4i", 0.35, 0, 0.5189], ["Cl", "8j", 0.1421, 0.2391, 0.1223]], "relaxed_in": "r²SCAN+U+rVV10 (U = 2.4 eV on Ni)", "starting_structure": "a calculated one, made by putting other elements into a structure from the Materials Project or the Crystallography Open Database and relaxing it with the learned potential PET-OMat"}, "values": {"electron_mass_mₑ": 20, "electron_masses_by_direction_mₑ": {"at 4° from c": 7.9, "at 4° from the normal to the bc plane": "over 50", "along b": "over 50"}, "electron_density_of_states_mass_mₑ": 12, "effective_density_of_conduction_states_at_300_K_per_cm3": 9.9e+20, "distance_to_the_next_conduction_band_of_its_spin_eV": 0.19, "hole_mass_mₑ": 5.1, "hole_masses_by_direction_mₑ": {"along b": 4.1, "at 12° from [10−1]": 4.9, "along [101]": 7.0}, "hole_density_of_states_mass_mₑ": 7.8, "effective_density_of_valence_states_at_300_K_per_cm3": 5.4e+20, "distance_to_the_next_valence_band_of_its_spin_eV": 0.0}, "ground_state": {"method": "r²SCAN+U+rVV10", "program": "dft", "energy_above_hull_meV_per_atom": 39, "magnetic_order": "antiferromagnetic"}, "notes_on_the_results": {"notes": ["Electrons: 7.94 mₑ at 4° from c, 57 at 4° from the normal to the bc plane and 150 along b, with a harmonic mean of 19.9. Their density-of-states mass, with all bands and valleys, is 11.6 mₑ. At the edge's own wavevector, the next band of its spin lies 0.56 eV higher. Among the states within 0.1 eV of the edge, that vertical distance falls to about 0.19 eV.", "The magnetic cell is twice as large as the crystal's primitive cell. That folds the bands, so the next band can be the same one, brought from another wavevector.", "The remaining notes are on the crystal's structure and ground state.", "The crystal's strongest bonds, judged by their lengths, formed layers before its relaxation, and now form a three-dimensional network."], "on_the_method": {"known_error": "We have no test on magnets or on bands as narrow as its electrons' and holes', whose masses depend strongly on the functional and the U, and whose real carriers often hop as small polarons."}}, "run_times": {"this_property": ["r²SCAN+U+rVV10 single point with band energies, 6 runs (26 atoms, 72 k-points, spin-polarised): from 48 s (bands at 1 k-point) to 9.2 min (bands at 320 k-points) on 16 vCPUs (Intel Xeon), summing to 32 min.", "BoltzTraP2, band interpolation and Boltzmann transport (26 atoms, 16 bands, 572 irreducible k-points): 9 s on 4 vCPUs (Intel Xeon).", "Together these used 8.5 vCPU-hours."]}}